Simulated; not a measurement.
{"formula": "Ba3AlN3", "space_group": "P6_3/m", "property": "phonon spectrum", "method": {"name": "harmonic phonons by finite displacements in r²SCAN", "program": "The DFT code for the forces and phonopy 4.13 for the interpolation, with our own scripts for the force constants and sums", "known_error": "In our tests of r²SCAN on insulators without moments, the highest optical frequency at Γ, without any longitudinal shift, was typically 1.3% from the measured one (91 crystals) and the entropy at 298 K 1.2% (62), with nine in ten within about 6 and 4%, but one soft polar mode was 30% too low."}, "notes": ["The force constants are from frozen waves at 4 distinct wavevectors, on a superlattice that is at least 11 Å across.", "The LO–TO splitting is from Born charges and ε∞ found by perturbation theory with r²SCAN.", "The optical frequencies at Γ are without the shift of the longitudinal modes.", "The sums over the modes are given whether or not the crystal survives to each temperature, and leave out anharmonicity and thermal expansion.", "An instability between the calculated wavevectors could be missed, as could a weak one to a uniform strain.", "The Debye temperature is that of a Debye spectrum with the same mean frequency, and can lie far from the usual one, which rests on the sound waves.", "The dispersion's lines are in the reciprocal axes of the conventional cell, and run from Γ up to the wave that doubles the primitive cell. A point with * is interpolated, which is least sure for the lowest branches, and can make a real mode imaginary. At ζ = 0 the longitudinal modes have their shift for that direction."], "values": {"has_imaginary_modes": false, "highest_frequency_cm-1": 730, "optical_frequencies_at_gamma_cm-1": [61, 77, 77, 84, 84, 89, 89, 92, 101, 101, 102, 102, 108, 114, 123, 157, 164, 168, 168, 198, 198, 199, 199, 205, 205, 214, 241, 353, 363, 410, 410, 425, 425, 617, 621, 696, 696, 700, 700], "highest_longitudinal_frequency_at_gamma_cm-1": 730, "frequencies_at_zone_boundary_cm-1": {"M": [31, 43, 47, 48, 52, 69, 74, 74, 81, 84, 94, 99, 102, 104, 106, 109, 116, 124, 161, 162, 168, 178, 186, 196, 211, 213, 236, 244, 250, 256, 357, 360, 405, 411, 419, 438, 623, 624, 691, 697, 714, 725], "L": [47, 47, 58, 58, 62, 62, 72, 72, 74, 74, 85, 85, 102, 102, 112, 112, 134, 134, 193, 193, 202, 202, 241, 241, 249, 249, 278, 278, 291, 291, 362, 362, 418, 418, 435, 435, 624, 624, 690, 690, 694, 694], "A": [53, 53, 53, 53, 69, 69, 69, 69, 83, 83, 100, 100, 110, 110, 117, 117, 117, 117, 194, 194, 194, 194, 232, 232, 243, 243, 264, 264, 264, 264, 396, 396, 426, 426, 426, 426, 619, 619, 688, 688, 688, 688]}, "dispersion_cm-1": {"(ζ, 0, 0)": {"ζ = 0": [0, 0, 0, 61, 77, 77, 84, 84, 89, 89, 92, 101, 101, 102, 103, 108, 114, 123, 157, 164, 168, 168, 198, 198, 199, 199, 205, 214, 241, 272, 353, 363, 410, 425, 425, 444, 617, 621, 696, 696, 700, 730], "ζ = 1/4*": [20, 26, 33, 52, 70, 74, 77, 80, 83, 88, 96, 96, 99, 102, 107, 113, 114, 122, 159, 163, 168, 171, 194, 197, 205, 207, 221, 226, 244, 268, 354, 362, 407, 418, 421, 442, 620, 623, 693, 696, 707, 728], "ζ = 1/2": [31, 43, 47, 48, 52, 69, 74, 74, 81, 84, 94, 99, 102, 104, 106, 109, 116, 124, 161, 162, 168, 178, 186, 196, 211, 213, 236, 244, 250, 256, 357, 360, 405, 411, 419, 438, 623, 624, 691, 697, 714, 725]}, "(ζ, ζ, 0)": {"ζ = 0": [0, 0, 0, 61, 77, 77, 84, 84, 89, 89, 92, 101, 101, 102, 103, 108, 114, 123, 157, 164, 168, 168, 198, 198, 199, 199, 205, 214, 241, 272, 353, 363, 410, 425, 425, 444, 617, 621, 696, 696, 700, 730], "ζ = 1/3*": [37, 37, 45, 54, 54, 59, 74, 78, 78, 88, 94, 94, 97, 104, 104, 108, 122, 122, 162, 162, 167, 182, 182, 195, 226, 236, 236, 237, 246, 246, 359, 359, 400, 409, 431, 431, 624, 624, 690, 706, 706, 725], "ζ = 1/2": [31, 43, 47, 48, 52, 69, 74, 74, 81, 84, 94, 99, 102, 104, 106, 109, 116, 124, 161, 162, 168, 178, 186, 196, 211, 213, 236, 244, 250, 256, 357, 360, 405, 411, 419, 438, 623, 624, 691, 697, 714, 725]}, "(0, 0, ζ)": {"ζ = 0": [0, 0, 0, 61, 77, 77, 84, 84, 89, 89, 92, 101, 101, 102, 102, 108, 114, 123, 164, 168, 168, 198, 198, 199, 199, 205, 205, 214, 241, 258, 363, 409, 410, 410, 425, 425, 617, 621, 696, 696, 700, 700], "ζ = 1/4*": [28, 28, 62, 65, 65, 68, 76, 76, 82, 82, 96, 103, 110, 110, 112, 112, 112, 121, 189, 189, 196, 196, 197, 223, 225, 225, 240, 241, 241, 256, 374, 408, 416, 416, 426, 426, 618, 621, 691, 691, 694, 694], "ζ = 1/2": [53, 53, 53, 53, 69, 69, 69, 69, 83, 83, 100, 100, 110, 110, 117, 117, 117, 117, 194, 194, 194, 194, 232, 232, 243, 243, 264, 264, 264, 264, 396, 396, 426, 426, 426, 426, 619, 619, 688, 688, 688, 688]}}, "density_of_states": {"bin_width_cm-1": 40, "percent_of_modes": [3, 17, 19, 4, 10, 7, 10, 1, 1, 4, 9, 0, 0, 0, 0, 5, 0, 9, 1]}, "mean_frequency_cm-1": 253, "mean_frequency_by_element_cm-1": {"Ba": 92, "Al": 395, "N": 366}, "debye_temperature_of_the_mean_frequency_K": 485, "widest_gap_cm-1": 173, "branch_groups": [{"branches": 18, "range_cm-1": [0, 137], "kinetic_energy_percent": {"Ba": 94}}, {"branches": 12, "range_cm-1": [157, 291], "kinetic_energy_percent": {"N": 71, "Al": 20}}, {"branches": 6, "range_cm-1": [353, 444], "kinetic_energy_percent": {"N": 78, "Al": 22}}, {"branches": 2, "range_cm-1": [617, 625], "kinetic_energy_percent": {"N": 100}}, {"branches": 4, "range_cm-1": [688, 730], "kinetic_energy_percent": {"N": 53, "Al": 47}}], "zero_point_energy_meV_per_atom": 47.0, "vibrational_free_energy_meV_per_atom": {"50 K": 46, "100 K": 42, "200 K": 24, "298 K": -4, "600 K": -127, "1000 K": -348}, "vibrational_entropy_J_per_K_mol_atoms": {"50 K": 4.7, "100 K": 11.7, "200 K": 22.8, "298 K": 30.8, "600 K": 46.6, "1000 K": 59.0}, "isochoric_heat_capacity_J_per_K_mol_atoms": {"50 K": 7.4, "100 K": 13.1, "200 K": 18.6, "298 K": 21.2, "600 K": 23.8, "1000 K": 24.5}, "isochoric_specific_heat_at_298_K_J_per_g_K": 0.309, "mean_on_site_force_constant_N_per_m": {"Ba": 85, "Al": 325, "N": 139}, "rms_displacement_along_one_axis_at_298_K_Å": {"Ba": 0.115, "Al": 0.108, "N": 0.125}, "rms_displacement_along_one_axis_at_0_K_Å": {"Ba": 0.041, "Al": 0.051, "N": 0.068}, "rms_displacement_by_axis_at_298_K_Å": {"Ba": {"c": 0.103, "perpendicular to c": 0.12}, "Al": {"c": 0.093, "perpendicular to c": 0.114}, "N": {"c": 0.126, "perpendicular to c": 0.125}}}, "structure": {"cell": {"a": 8.16, "c": 5.632}, "sites": [["Ba", "6h", 0.3623, 0.0647, 0.25], ["Al", "2c", "1/3", "2/3", 0.25], ["N", "6h", 0.1211, 0.6915, 0.25]], "relaxed_in": "r²SCAN", "starting_structure": "a calculated one from the Materials Project"}, "ground_state": {"method": "r²SCAN", "program": "dft", "energy_above_hull_meV_per_atom": 79, "magnetic_order": "none"}, "notes_on_the_results": {"notes": ["The zone's boundary is listed only where a wave doubles the cell. The softest mode there has 87% of its kinetic energy on Ba, and moves the atoms mostly perpendicular to c.", "The remaining notes are on the crystal's structure and ground state.", "Another structure of this formula, one built by analogy with a form of Ca₃AlN₃, in space group P2_1/c, lies 22 meV per atom below the crystal.", "At its size, the gap in r²SCAN is typically 20 to 40% too narrow, by our tests, and can be under half the real one."]}, "run_times": {"this_property": ["r²SCAN single point (14 atoms, 288 k-points): 22 s on 4 vCPUs (AMD EPYC).", "r²SCAN single point, 39 runs: from 21 s (14 atoms, 288 k-points) to 88 s (28 atoms, 144 k-points) on 16 vCPUs (AMD EPYC), summing to 34 min.", "r²SCAN DFPT permittivity and Born charges with their ground state (14 atoms, 175 k-points, further k-points of its own for the field's response): 46 s on 16 vCPUs (AMD EPYC).", "phonopy, phonon spectrum and thermal properties from given force constants (14 atoms): 6 s on 4 vCPUs (Intel Xeon).", "phonopy, phonon density of states from given force constants (14 atoms): 3 s on 4 vCPUs (Intel Xeon).", "phonopy, phonon dispersion from given force constants (14 atoms): 1 s on 4 vCPUs (Intel Xeon).", "Together these used 9.3 vCPU-hours."]}}